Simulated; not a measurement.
{"material": "I4₁/amd TiO₂(101) on Fm-3m NiSi₂(110)", "what": "A dielectric film's permittivity, and the inverse capacitance of its ideal interface, calculated in r²SCAN+rVV10", "check_against_measurements": "The interface capacitance from this method failed its check against measurements, so it is only an ideal, abrupt interface's and shouldn't be taken for a real device's. On six measured capacitors it did worse than guessing, being about 60 m²/F too low for two of amorphous Al₂O₃, for which sapphire stood in, and from 7 too low to 9 too high for the others. The permittivities were far better than guessing, but also missed the bars that were set beforehand: the static one through a few crystals with soft modes, and the electronic one narrowly.", "cell": {"method": "Both lattices are from r²SCAN+rVV10 in VASP, and the electrode is strained to fit the film. This is the pair's smallest fit, whose faces needn't be those that would grow. The learned potential PET-MAD, with D3's dispersion, relaxed 32 placings and chose the endings and how the two lie. r²SCAN+rVV10 in our DFT code then relaxed the stack to 0.01 eV/Å, within any symmetry that it nearly had, and with the electrode's last 3 Å held where that potential left it. The DFT runs have no spin. It wasn't searched for unstable modes, and nothing tests whether the two would react.", "film": {"bulk_lattice_lengths_A": [3.785, 3.785, 9.516], "atoms": 72, "thickness_between_outer_atoms_A": 19.9, "plane_at_the_interface_before_relaxing": "2 O"}, "electrode": {"bulk_lattice_lengths_A": [5.375, 5.375, 5.375], "atoms": 30, "thickness_between_outer_atoms_A": 8.2, "plane_at_the_interface_before_relaxing": "2 Ni and 4 Si", "strain_in_the_plane": "−0.4% and −4.7%"}, "shortest_distance_across": "1.73 Å, from the electrode's Si to the film's O"}, "with_frozen_ions": {"method": "r²SCAN+rVV10, with electrons and then holes drawn in by a charged sheet over the film. The ions are frozen.", "program": "our DFT code", "no_value": "The gate changed the filling of the film's own levels by more than our limit, which is 2% of the added carriers, with both electrons and holes. That says nothing of a real stack's leakage, since this functional's gaps are too narrow and the levels may belong to the film's cut faces."}, "bulk_crystal": {"method": "The dielectric response of the film's bulk crystal in r²SCAN+rVV10, along the film's normal, at 0 K and in a fixed cell", "program": "our DFT code", "known_error": "Against measurements, the electronic value was 5% too high on average (41 crystals). The static one was a median of 5% off (43), but up to 60% too high where a mode is soft, and over three times too high in rutile.", "pressure_at_this_lattice_GPa": -1.0, "static_permittivity": 54.2, "electronic_permittivity": 6.12}, "structure": {"about": "As relaxed above. The first 72 atoms are the film's.", "cell_in_the_plane_A": [[3.785, 0.0], [0.0, 10.242]], "symbols": "O Ti O O Ti O O Ti O O Ti O O Ti O O Ti O O Ti O O Ti O O Ti O O Ti O O Ti O O Ti O O Ti O O Ti O O Ti O O Ti O O Ti O O Ti O O Ti O O Ti O O Ti O O Ti O O Ti O O Ti O Ni Si Si Ni Si Si Ni Si Si Ni Si Si Ni Si Si Ni Si Si Ni Si Si Ni Si Si Ni Si Si Ni Si Si", "positions_A": "3.78 1.09 35.66; 3.79 2.69 34.79; 1.89 3.20 35.00; 3.79 4.65 34.26; 1.89 5.03 34.24; 3.79 1.75 33.29; 1.89 4.62 32.20; 0.00 1.25 31.36; 1.89 1.65 31.28; 3.79 3.15 30.73; 1.89 3.51 30.64; 3.79 0.21 29.82; 1.90 3.13 28.68; 1.89 4.94 27.91; 1.90 0.20 27.78; 3.79 1.68 27.22; 1.90 2.05 27.12; 1.88 3.88 26.32; 1.90 1.69 25.17; 1.88 3.52 24.43; 3.77 3.89 24.28; 3.80 0.25 23.71; 1.91 0.62 23.61; 1.87 2.45 22.82; 1.92 0.26 21.66; 1.86 2.11 20.94; 3.75 2.47 20.77; 1.86 3.94 20.19; 3.75 4.32 20.11; 1.82 1.02 19.31; 3.70 3.95 18.14; 1.82 0.68 17.44; 3.70 1.05 17.25; 1.82 2.50 16.63; 3.68 2.89 16.63; 0.25 4.70 15.79; 1.89 6.21 35.66; 1.89 7.81 34.79; 3.78 8.32 35.00; 1.89 9.77 34.26; 3.78 10.15 34.24; 1.89 6.87 33.29; 3.78 9.74 32.20; 1.89 6.37 31.36; 0.00 6.77 31.28; 1.89 8.27 30.73; 3.78 8.63 30.64; 1.89 5.33 29.82; 3.78 8.25 28.68; 3.79 10.06 27.91; 3.78 5.32 27.78; 1.89 6.80 27.22; 3.78 7.17 27.12; 3.79 9.00 26.32; 3.77 6.81 25.17; 3.80 8.64 24.43; 1.90 9.01 24.28; 1.88 5.37 23.71; 3.77 5.74 23.61; 3.81 7.57 22.82; 3.76 5.38 21.66; 3.82 7.23 20.94; 1.92 7.59 20.77; 0.03 9.06 20.19; 1.93 9.44 20.11; 0.07 6.14 19.31; 1.97 9.07 18.14; 0.07 5.80 17.44; 1.97 6.17 17.25; 0.07 7.62 16.63; 2.00 8.02 16.63; 1.64 9.82 15.79; 2.84 8.54 6.12; 0.95 7.19 6.00; 0.95 4.77 6.00; 0.95 5.98 8.08; 2.84 4.69 7.96; 2.84 7.27 7.95; 2.83 8.54 9.92; 0.94 7.27 9.94; 0.96 4.71 9.97; 0.97 6.01 11.83; 2.86 4.72 11.91; 2.86 7.28 11.90; 2.98 8.57 13.73; 1.10 7.24 13.83; 0.85 4.79 14.17; 2.84 3.42 6.12; 0.95 2.07 6.00; 0.95 9.89 6.00; 0.95 0.86 8.08; 2.84 9.81 7.96; 2.84 2.15 7.95; 2.85 3.42 9.92; 0.95 2.14 9.94; 0.94 9.83 9.97; 0.92 0.89 11.83; 2.81 9.84 11.91; 2.81 2.16 11.90; 2.70 3.45 13.73; 0.79 2.12 13.83; 1.04 9.91 14.17"}, "run_times": ["structure search with the learned potential PET-MAD and D3 (102 atoms): 180 s on 16 vCPUs (Intel Xeon).", "r²SCAN+rVV10 relaxation of the stack in our DFT code (102 atoms): 525 s on 16 vCPUs (AMD EPYC).", "r²SCAN+rVV10 gating of the stack with frozen ions in our DFT code, 2 runs (102 atoms): 348 to 406 s each on 16 vCPUs (AMD EPYC).", "r²SCAN+rVV10 dielectric response of the bulk crystal in our DFT code (6 atoms): 31 s on 16 vCPUs (AMD EPYC)."]}